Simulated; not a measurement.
{"formula": "V2Sb", "space_group": "I4/mmm", "property": "electric field gradients and quadrupole couplings", "method": {"name": "r²SCAN", "program": "dft", "known_error": "In our tests on 74 crystals, none a known magnet or with a U, 83 quadrupole couplings lay typically 10% from the measured ones, but small ones can be far off, and in four salts with nearly degenerate d orbitals Fe's Mössbauer splittings were mostly 1.6 to 3 times too large."}, "notes": ["The gradients are for atoms at rest. Vzz is the tensor's principal value of largest size. A coupling is the size of eQVzz/h, for the isotope's tabulated quadrupole moment Q (Stone, IAEA, INDC(NDS)-0833, 2021). A site's number counts its element's sites in the structure's order.", "Spin–orbit coupling is left out, which can move the gradients at and beside Sb. In our tests it moved some heavy elements' by next to nothing, and Bi's in Bi₂Se₃ by over half.", "The gradients are those of the magnetic state, whose order, uneven filling of the orbitals or slight distortion can give a site a gradient or an asymmetry that the structure's symmetry forbids. Where it makes a site's atoms differ, the largest is given. An NQR line leaves out the hyperfine field of that order, which would split it.", "The remaining notes are on the crystal's structure and ground state.", "r²SCAN can give a metal moments that are too large, or that the real one lacks, and can choose the wrong order.", "r²SCAN's large moments on V made several metals' volumes over 5% too large in our tests."], "caution": "Some of these results are doubtful; see the notes after them.", "structure": {"cell": {"a": 4.138, "c": 12.77}, "sites": [["V", "4c", 0, 0.5, 0], ["V", "4e", 0, 0, 0.1283], ["Sb", "4e", 0, 0, 0.3515]], "relaxed_in": "r²SCAN", "starting_structure": "a calculated one from the Open Quantum Materials Database"}, "values": {"sites": {"V1": {"Vzz_1e21_V_per_m2": -5.67, "asymmetry": 0.25, "isotope": "51V", "quadrupole_coupling_size_MHz": 7.13, "highest_NQR_line_MHz": 1.52}, "V2": {"Vzz_1e21_V_per_m2": -1.99, "asymmetry": 0.0, "isotope": "51V", "quadrupole_coupling_size_MHz": 2.5, "highest_NQR_line_MHz": 0.535}, "Sb": {"Vzz_1e21_V_per_m2": -9.69, "asymmetry": 0.0, "Vzz_axis": "along c (towards a neighbouring V)", "isotope": "121Sb", "quadrupole_coupling_size_MHz": 127, "highest_NQR_line_MHz": 38.2}}}, "ground_state": {"method": "r²SCAN", "program": "dft", "energy_above_hull_meV_per_atom": 0, "magnetic_order": "antiferromagnetic"}, "notes_on_the_results": {"notes": ["By Löwdin's projections, Sb's p orbital along the axis of Vzz holds 1.36 electrons, and the two across it 1.28 each on average. These counts move charge from anions to cations, so they compare only between sites with like neighbours, and to about 0.03 electron. In our tests an imbalance of under 0.2 electron followed the gradient poorly.", "At V1 and V2, a coarser mesh of k-points may change the gradient by up to a quarter, or by 0.04 × 10²¹ V/m² where it is small."]}, "run_times": {"this_property": ["r²SCAN single point with electric field gradients, 2 runs (12 atoms, spin-polarised): 23 s (392 k-points) and 31 s (864 k-points) on 16 vCPUs (AMD EPYC).", "r²SCAN single point (12 atoms, 392 k-points, spin-polarised): 21 s on 16 vCPUs (AMD EPYC).", "Together these used 20 vCPU-minutes."]}}